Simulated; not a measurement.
{"formula": "SrCuGa3", "space_group": "Cmcm", "property": "orbital make-up of the electronic states", "method": {"name": "r²SCAN, with Löwdin's projections of the states", "program": "our DFT code", "known_error": "In our tests on 61 crystals, our DFT code and VASP agreed within 0.05 eV on a centre and 1 point on a share nine times in ten, but another choice of orbitals often changes a share by 10 to 60% of itself, and typically moves a centre by 0.1 eV, or by 0.3 for an early metal's d and 0.7 for a metal's p."}, "notes": ["Our DFT code projects the states on free atoms' orbitals, made orthogonal by Löwdin's method, and our own script averages over energy, so counts and shares are approximate.", "A shell's centre is the mean energy of the middle 80% of its filled states, over all its element's atoms, and its marks are the means around their 10% and 90% points. Its count includes its share of the bonds, so a formally empty shell has one too.", "Energies are from the Fermi level, and states are counted down to −12 eV, or −17 for Ga 4s and Ga 4p. A shell may have gaps between its marks, so its centre is a mean and needn't be a level. Weight in a distant band can pull a mark far out, and the centre too.", "Densities of states are of both spins, and are converged to about 5%, except beside narrow peaks and in dips. Those at the Fermi level are averaged over about 0.1 eV, so beside a steep edge they take in its tail.", "The rest of the states lies in shells that aren't named, such as most elements' outer s, or in no orbital, as between the atoms. Most metals' empty p shells aren't projected on, so their neighbours' counts and shares take in part of that weight.", "The empty d shell of Sr is projected on for the shares, and not for the counts.", "The d shell of Sr is wide enough to take in part of the neighbours' states, so its weight at the Fermi level can be too high."], "values": {"filled_shells": {"Cu 3d": {"electrons_per_atom": 9.7, "centre_eV": -3.3, "lower_mark_eV": -3.9, "upper_mark_eV": -2.6}, "Ga 4s": {"electrons_per_atom": 1.2, "centre_eV": -6.16, "lower_mark_eV": -9.4, "upper_mark_eV": -1.9}, "Ga 4p": {"electrons_per_atom": 2.4, "centre_eV": -2.93, "lower_mark_eV": -7.5, "upper_mark_eV": -0.5}}, "states_at_the_fermi_level_per_eV_per_atom": 0.34, "mean_states_per_eV_per_atom_in_ranges_from_the_fermi_level": {"−1.5 to 0 eV": 0.45, "−0.3 to 0 eV": 0.36, "0 to 0.3 eV": 0.33, "0 to 1.5 eV": 0.28}, "shares_at_the_fermi_level_percent": {"Ga 4p": 57, "Sr 4d": 21, "Ga 4s": 9, "Cu 3d": 6, "the rest": 6}, "states_at_the_fermi_level_per_eV_per_atom_of_its_element": {"Sr 4d": 0.36, "Cu 3d": 0.098, "Ga 4s": 0.053, "Ga 4p": 0.32}}, "structure": {"cell": {"a": 6.096, "b": 10.634, "c": 6.05}, "sites": [["Sr", "4c", 0, 0.2493, 0.25], ["Cu", "4c", 0, 0.6252, 0.25], ["Ga", "4c", 0, 0.8574, 0.25], ["Ga", "8e", 0.2569, 0, 0]], "relaxed_in": "r²SCAN", "starting_structure": "a calculated one, made by putting other elements into a structure from the Materials Project or the Crystallography Open Database and relaxing it with the learned potential PET-OMat"}, "ground_state": {"method": "r²SCAN", "program": "our DFT code", "energy_above_hull_meV_per_atom": 5, "magnetic_order": "none"}, "notes_on_the_results": {"notes": ["Within 1.5 eV of the Fermi level the density of states, per eV and atom and averaged over about 0.1 eV, is highest (0.57) at −1.05 eV. Within 1.5 eV of the Fermi level it is lowest (0.15) at +1.45 eV."]}, "run_times": {"this_property": ["Our DFT code, r²SCAN single point with density of states, 2 runs (10 atoms, 294 k-points, 1,859-point k-mesh for the density of states): 29 to 31 s each on 16 vCPUs (AMD EPYC).", "Of these, the runs added for the analysis of the shells (methods run: r²SCAN) used 7.7 vCPU-minutes.", "Of these, the runs added for the analysis of the Fermi level (methods run: r²SCAN) used 8.3 vCPU-minutes.", "A calculation may also rest on runs that weren't added for it."]}}